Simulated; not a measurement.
{"formula": "MnCu3Au4", "space_group": "Pmma", "property": "electric field gradients and quadrupole couplings", "method": {"name": "r²SCAN", "program": "dft", "known_error": "These runs use the DFT code's usual PAW data, as the ground state did."}, "notes": ["The gradients are for atoms at rest. Vzz is the tensor's principal value of largest size. A coupling is the size of eQVzz/h, for the isotope's tabulated quadrupole moment Q (Stone, IAEA, INDC(NDS)-0833, 2021). A site's number counts its element's sites in the structure's order.", "Spin–orbit coupling is left out, which can move the gradients at and beside Au. In our tests it moved some heavy elements' by next to nothing, and Bi's in Bi₂Se₃ by over half.", "The gradients are those of the magnetic state, whose order, uneven filling of the orbitals or slight distortion can give a site a gradient or an asymmetry that the structure's symmetry forbids. Where it makes a site's atoms differ, the largest is given. An NQR line leaves out the hyperfine field of that order, which would split it.", "The remaining notes are on the crystal's structure and ground state.", "r²SCAN can give a metal moments that are too large, or that the real one lacks, and can choose the wrong order."], "caution": "Some of these results are doubtful; see the notes after them.", "values": {"sites": {"Mn": {"Vzz_1e21_V_per_m2": -1.29, "asymmetry": 0.13, "isotope": "55Mn", "quadrupole_coupling_size_MHz": 10.3, "highest_NQR_line_MHz": 3.07}, "Cu1": {"Vzz_1e21_V_per_m2": 1.43, "asymmetry": 0.75, "isotope": "63Cu", "quadrupole_coupling_size_MHz": 7.6, "highest_NQR_line_MHz": 4.14}, "Cu2": {"Vzz_1e21_V_per_m2": -0.64, "asymmetry": 0.07, "isotope": "63Cu", "quadrupole_coupling_size_MHz": 3.4, "highest_NQR_line_MHz": 1.7}, "Cu3": {"Vzz_1e21_V_per_m2": -0.71, "asymmetry": 0.86, "isotope": "63Cu", "quadrupole_coupling_size_MHz": 3.77, "highest_NQR_line_MHz": 2.1}, "Au1": {"Vzz_1e21_V_per_m2": 8.76, "asymmetry": 0.15, "Vzz_axis": "at 42° to its shortest bond (to Cu)", "isotope": "197Au", "quadrupole_coupling_size_MHz": 116, "highest_NQR_line_MHz": 58.2}, "Au2": {"Vzz_1e21_V_per_m2": -3.04, "asymmetry": 0.46, "Vzz_axis": "towards a neighbouring Au", "isotope": "197Au", "quadrupole_coupling_size_MHz": 40.2, "highest_NQR_line_MHz": 20.8}}}, "structure": {"cell": {"a": 9.019, "b": 5.757, "c": 4.62}, "sites": [["Mn", "2a", 0, 0, 0], ["Cu", "2b", 0, 0.5, 0], ["Cu", "2e", 0.25, 0, 0.3884], ["Cu", "2f", 0.25, 0.5, 0.3865], ["Au", "4h", 0, 0.254, 0.5], ["Au", "4k", 0.25, 0.2539, 0.8952]], "relaxed_in": "r²SCAN", "starting_structure": "a calculated one from the Alexandria database"}, "ground_state": {"method": "r²SCAN", "program": "dft", "energy_above_hull_meV_per_atom": 20, "magnetic_order": "ferromagnetic", "kind_of_order_is_decided_in_this_method": false}, "notes_on_the_results": {"notes": ["At Au2, a coarser mesh of k-points changes the gradient by 6%.", "By Löwdin's projections in the DFT code, Au1's d orbitals hold 9.74 electrons, and dxy + dx²−y² − (dxz + dyz)/2 − dz² is 0.00, with z along the axis of Vzz; Au2's d orbitals hold 9.74 electrons, and dxy + dx²−y² − (dxz + dyz)/2 − dz² is 0.00, with z along the axis of Vzz. These counts move charge from anions to cations, so they compare only between sites with like neighbours, and to about 0.03 electron. A positive imbalance makes Vzz more positive, but uneven p orbitals, which aren't counted, often outweigh it.", "The gradient at Au1 and Au2 is less sure than the known error says. Those of linear gold(I) were 11 to 38% too small, and those of square-planar gold(III) up to 1.9 mm/s off, most of all where the measured one is near zero.", "At Mn, Cu1, Cu2 and Cu3, a coarser mesh of k-points may change the gradient by up to a quarter, or by 0.04 × 10²¹ V/m² where it is small.", "Where the asymmetry is near 1, Vzz's sign and axis say little.", "The remaining notes are on the crystal's structure and ground state.", "The magnetic order is undecided, since the lowest states are too close to rank with confidence."]}, "run_times": {"this_property": ["r²SCAN single point with electric field gradients (16 atoms, 792 k-points, spin-polarised): 2.6 min on 16 vCPUs (Intel Xeon).", "r²SCAN single point with electric field gradients on a coarser k-mesh as a check (16 atoms, 378 k-points, spin-polarised): 56 s on 16 vCPUs (Intel Xeon).", "r²SCAN single point (16 atoms, 384 k-points, spin-polarised): 1.7 min on 16 vCPUs (Intel Xeon).", "Together these used 85 vCPU-minutes."]}}